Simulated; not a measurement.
{"material": "amorphous Si₃N₄", "defect": "Ru in place of Si", "method": "These results are calculated by density functional theory, in the hybrid HSE06 unless a key names another functional. The film is modelled by 6 periodic cells, with no surface, which were chosen from 32 for a low energy, a wide gap and few dangling bonds. First learned NEP potentials quenched them from the melt at about 20 K/ps and a chosen density, with springs against gas molecules, and the learned PET-MAD-S 1.6 annealed those. r²SCAN then aged each by keeping whichever of over 100 local disturbances lowered it, and r²SCAN+rVV10 relaxed it to zero stress. Plain r²SCAN then relaxed its atoms once more. Each site is a random Si atom of a cell. The film only relaxes about the defect, and isn't melted or annealed with it, so an impurity that was there during growth may be bonded otherwise. Our plane-wave PAW DFT code relaxed each charge at fixed volume and spin, first in r²SCAN (500 eV) from distorted starts and from the neighbouring charges' structures, and then in HSE06 (450 eV) from the best of those, at Γ. Spin–orbit coupling and zero-point motion are left out. Charged cells have Kumagai and Oba's correction, and vertical levels that of Gake et al., both in our own code, with the film's dielectric constants from perturbation theory in r²SCAN, at Γ in one to three of its cells.", "known_error": "In our tests, mostly on vacancies, H and main-group guests in oxides and nitrides, a site's thermodynamic level in HSE06 moved by 0.05 eV in VASP at the same structures (root mean square), by 0.2 in a cell four times as large, and by 0.2 with 60% more starts, which moved a mean of six sites by 0.1. Most hardly moved, and a few by 1 eV or more. Those starts moved HSE06's vertical levels by 0.4 eV, and formation energies in both HSE06 and r²SCAN by 0.2, apart from two sites in Si₃N₄. Where we compared them, HSE06's gaps of such cells lay from about 1.5 eV under measured ones (SiO₂ and AlN) to about 1 over (Nb₂O₅), so whether a level near an edge is in a real film's gap isn't settled.", "check_against_measurements": "We found no measured level of an identified defect in an amorphous nitride. In HSE06, eleven vertical levels in amorphous oxides were 0.9 eV from measured absorption, photoemission and detrapping energies (root mean square), which misses our bar of 0.6, though an absorption also has the attraction that these leave out. The error in a change was 1.2 eV, against 2.1 for predicting none. HSE06's thermodynamic levels in two silicate glasses failed against redox potentials in melts: under 80% of pairs were in order, and changes were worse than predicting none. A melt compensates each charge and these cells don't, and the errors follow the defect's charge, by about 1 eV for each unit.", "definitions": "A level is the Fermi level at which two relaxed charges are equal in energy, whatever barrier lies between them. A vertical level keeps the atoms of its first charge, and has no attraction between electron and hole. Each method's edges are its own highest filled and lowest empty levels of the same cell with nothing added. They can be tail states, and they and the film's own traps can lie on the miscoordinated atoms that a fast quench leaves. U is the level at which a charge gains an electron less that at which it loses one. It is given only at sites where every carrier is on or beside the defect, and the spin on the Ru changes in both steps with no bond between anions made or broken, so its mean needn't be the difference of the mean levels. A carrier counts as spread if under about half of it lies in a sphere of 15 atoms' volume. So small a cell can't hold a shallow, hydrogen-like state. A state with no unpaired electron is spin-restricted. Each method has its own state of each charge, which is the lowest that it found, except that one with a spread carrier has to be 0.7 eV lower to count, and one with a carrier trapped elsewhere 0.5 eV. Charges that weren't tried can be lower, as the film itself can trap further carriers. A bond is any contact within 0.45 Å of the covalent radii's sum that no third atom bridges at over 80°. Formation energies have the Fermi level at the method's own valence edge, and exchange atoms with hcp Ru and Si. They leave out what the glass itself gained, where undoing the defect shows a gain. If the Ru held all the change, its formal valence would be the charge plus 4. An atom's spin or share is that in its Voronoi cell.", "charges_tried": ["+2", "+1", "0", "−1", "−2"], "site": "5 of 6", "place_angstrom": [6.44, 10.62, 7.35], "bonds_of_the_Si_that_was_there_in_r2scan": "N at 1.70, N at 1.75, N at 1.75, N at 1.78 Å", "the_host_cells_atoms_by_number_of_bonds_in_r2scan": {"N": {"3": 62, "4": 2}, "Si": {"4": 46, "5": 2}}, "structure_before_relaxing_made_from_the_r2scan_host": {"lattice_angstrom": [[10.525, -0.231, 0.111], [-0.231, 10.888, -0.115], [0.111, -0.115, 10.634]], "positions_angstrom": {"N1": [6.14, 2.13, 5.63], "N2": [4.15, 8.65, 9.41], "N3": [0.0, 9.87, 6.11], "N4": [9.1, 1.1, 1.69], "N5": [2.66, 4.14, 2.03], "N6": [0.7, 3.73, 5.88], "N7": [0.6, 5.98, 2.21], "N8": [2.1, 9.37, 7.78], "N9": [10.3, 8.04, 4.06], "N10": [5.44, 8.87, 4.57], "N11": [0.12, 5.37, 7.87], "N12": [2.52, 6.54, 8.42], "N13": [10.25, 6.74, 10.46], "N14": [2.95, 8.1, 3.12], "N15": [2.86, 10.4, 5.28], "N16": [4.92, 2.4, 8.09], "N17": [0.61, 7.28, 6.35], "N18": [9.26, -0.08, 9.71], "N19": [9.66, 2.34, 9.97], "N20": [4.09, 3.38, 10.2], "N21": [3.01, 10.22, 1.38], "N22": [3.93, 6.18, 0.25], "N23": [1.98, 7.76, 0.43], "N24": [7.97, 9.68, 3.12], "N25": [8.22, 8.2, 5.68], "N26": [0.35, 0.19, 3.72], "N27": [6.12, 10.61, 1.55], "N28": [1.26, 1.12, 6.49], "N29": [5.15, 4.62, 6.05], "N30": [10.47, 2.83, 3.38], "N31": [7.03, 5.16, 3.85], "N32": [1.1, 1.26, 0.99], "N33": [8.49, 5.02, 9.68], "N34": [3.44, 2.35, 5.84], "N35": [2.41, 1.85, 3.49], "N36": [1.78, 5.57, 4.56], "N37": [8.13, 8.81, 0.47], "N38": [6.83, 9.54, 8.66], "N39": [6.42, 5.4, 0.99], "N40": [5.69, 7.95, 1.97], "N41": [5.95, 7.3, 7.39], "N42": [8.55, 3.98, 1.61], "N43": [3.24, 7.78, 5.89], "N44": [8.38, 3.35, 5.62], "N45": [6.32, 7.19, 10.03], "N46": [8.67, 6.76, 2.26], "N47": [4.72, 10.14, 7.23], "N48": [7.15, 2.58, 10.06], "N49": [4.84, 0.74, 3.73], "N50": [4.03, 1.66, 1.36], "N51": [7.44, 1.88, 3.26], "N52": [3.21, 0.65, 9.47], "N53": [7.64, 5.71, 6.67], "N54": [7.04, 10.66, 5.75], "N55": [5.97, 4.81, 8.76], "N56": [2.23, 3.36, 8.13], "N57": [9.67, 5.49, 4.77], "N58": [7.55, 1.21, 7.78], "N59": [4.93, 3.42, 3.47], "N60": [4.44, 6.27, 3.86], "N61": [1.66, 4.91, 10.36], "N62": [8.75, 7.65, 8.43], "N63": [0.15, 9.09, 1.59], "N64": [9.34, 1.27, 5.51], "Si65": [6.0, 5.54, 7.22], "Si66": [1.6, 10.38, 6.49], "Si67": [8.34, 9.19, 9.41], "Si68": [9.95, 9.41, 3.14], "Si69": [3.11, 4.68, 0.42], "Si70": [2.07, 8.8, 1.75], "Si71": [3.39, 1.04, 4.69], "Si72": [2.76, 0.76, 0.57], "Si73": [5.68, 3.25, 9.38], "Si74": [6.94, 5.61, 9.91], "Si75": [1.4, 4.75, 3.05], "Si76": [4.68, 0.23, 2.08], "Si77": [8.56, 3.54, 10.53], "Si78": [7.62, 5.35, 2.2], "Si79": [7.73, 0.42, 2.46], "Si80": [8.31, 1.43, 9.26], "Si81": [0.03, 0.45, 5.46], "Si82": [3.52, 10.02, 8.53], "Si83": [10.05, 1.04, 0.24], "Si84": [0.92, 6.4, 0.55], "Si85": [4.72, 7.88, 3.34], "Si86": [3.43, 2.38, 8.95], "Si87": [5.4, 6.75, 0.8], "Si88": [5.9, 2.08, 3.99], "Si89": [7.67, 7.37, 7.05], "Si90": [4.92, 2.91, 6.47], "Si91": [7.75, 1.63, 6.09], "Si92": [7.14, 9.31, 4.81], "Si93": [3.21, 7.25, 9.87], "Si94": [9.61, 6.15, 8.97], "Si95": [9.91, 2.84, 5.18], "Si96": [3.59, 2.8, 2.58], "Si97": [9.41, 7.81, 1.01], "Si98": [4.15, 9.3, 5.74], "Si99": [8.1, 4.95, 5.23], "Si100": [0.47, 5.53, 5.91], "Si101": [5.34, 4.91, 4.3], "Si102": [8.87, 2.61, 2.54], "Si103": [2.08, 7.7, 7.17], "Si104": [0.91, 1.52, 2.78], "Si105": [9.96, 6.51, 3.39], "Si106": [2.89, 6.87, 4.43], "Si107": [6.92, 9.07, 1.65], "Si108": [1.61, 4.97, 8.63], "Si109": [10.02, 8.13, 5.72], "Si110": [5.72, 8.21, 8.82], "Si111": [1.89, 2.71, 6.55], "Ru112": [6.44, 10.62, 7.35]}}, "gap_in_hse06_ev": 4.1, "gap_in_r2scan_ev": 3.12, "levels": [{"charges": "+2/+1", "above_valence_edge_in_hse06_ev": 0.19, "below_conduction_edge_in_hse06_ev": 3.92, "above_valence_edge_in_r2scan_ev": -0.15}, {"charges": "+1/0", "above_valence_edge_in_hse06_ev": 1.03, "below_conduction_edge_in_hse06_ev": 3.07, "above_valence_edge_in_r2scan_ev": 0.53}, {"charges": "0/−1", "above_valence_edge_in_hse06_ev": 1.76, "below_conduction_edge_in_hse06_ev": 2.34, "above_valence_edge_in_r2scan_ev": 1.32}, {"charges": "−1/−2", "above_valence_edge_in_hse06_ev": 2.67, "below_conduction_edge_in_hse06_ev": 1.43, "above_valence_edge_in_r2scan_ev": 2.08}], "vertical_levels": [{"from_charge": "+2", "to_charge": "+1", "above_valence_edge_in_hse06_ev": 0.8, "below_conduction_edge_in_hse06_ev": 3.31}, {"from_charge": "+1", "to_charge": "+2", "above_valence_edge_in_hse06_ev": -0.39, "below_conduction_edge_in_hse06_ev": 4.49, "notes_on_hse06": ["Here it lies within the valence band."]}, {"from_charge": "+1", "to_charge": "0", "above_valence_edge_in_hse06_ev": 1.98, "below_conduction_edge_in_hse06_ev": 2.12}, {"from_charge": "0", "to_charge": "+1", "above_valence_edge_in_hse06_ev": 0.1, "below_conduction_edge_in_hse06_ev": 4.01}, {"from_charge": "0", "to_charge": "−1", "above_valence_edge_in_hse06_ev": 2.69, "below_conduction_edge_in_hse06_ev": 1.41}, {"from_charge": "−1", "to_charge": "0", "above_valence_edge_in_hse06_ev": 0.74, "below_conduction_edge_in_hse06_ev": 3.36}, {"from_charge": "−1", "to_charge": "−2", "above_valence_edge_in_hse06_ev": 3.55, "below_conduction_edge_in_hse06_ev": 0.55}, {"from_charge": "−2", "to_charge": "−1", "above_valence_edge_in_hse06_ev": 1.82, "below_conduction_edge_in_hse06_ev": 2.29}], "u_by_charge_in_hse06_ev": {"+1": 0.84, "0": 0.73, "−1": 0.91}, "states_in_hse06": [{"charge": "+2", "unpaired_electrons": 0, "carriers": "on or beside the defect", "lowest_of_the_charges_tried_at_fermi_levels": "below 0.19 eV", "formation_energy_in_r2scan_ev": 4.68, "correction_included_in_hse06_ev": 1.09, "bonds_of_the_added_Ru": "N at 1.63, N at 1.93, N at 1.99, N at 1.99, N at 2.43 Å", "other_minima": [{"uncorrected_energy_over_this_in_hse06_ev": 0.19, "unpaired_electrons": 2}], "unpaired_electrons_tried_in_either_method": [0, 2], "starts": {"HSE06": 2, "r²SCAN": 14}, "largest_force_ev_per_angstrom": 0.04, "relaxed_positions_of_atoms_that_moved_over_0.15_angstrom": {"N1": [6.22, 1.9, 5.77], "N44": [8.44, 3.53, 5.5], "N47": [4.57, 10.05, 7.23], "N54": [7.06, 10.32, 5.89], "N58": [7.79, 1.48, 7.76], "Si91": [7.89, 2.11, 6.19], "Si92": [7.12, 9.07, 4.66], "Si99": [8.11, 5.13, 5.18], "Ru112": [6.34, 10.95, 7.2]}}, {"charge": "+1", "unpaired_electrons": 1, "carriers": "on or beside the defect", "lowest_of_the_charges_tried_at_fermi_levels": "above 0.19 eV and below 1.03 eV", "formation_energy_in_r2scan_ev": 4.53, "correction_included_in_hse06_ev": 0.35, "bonds_of_the_added_Ru": "N at 1.68, N at 1.96, N at 2.01, N at 2.04, N at 2.43 Å", "atoms_with_most_spin": [{"atom": "Ru112", "spin": 0.52}, {"atom": "N54", "spin": 0.32, "from_the_added_atom_angstrom": 1.7, "bonds": "Ru at 1.68, Si at 1.70 Å"}], "other_minima": [{"uncorrected_energy_over_this_in_hse06_ev": 0.14, "unpaired_electrons": 3}], "unpaired_electrons_tried_in_either_method": [1, 3], "starts": {"HSE06": 3, "r²SCAN": 18}, "largest_force_ev_per_angstrom": 0.028, "relaxed_positions_of_atoms_that_moved_over_0.15_angstrom": {"N1": [6.21, 1.96, 5.77], "N44": [8.45, 3.53, 5.49], "N47": [4.56, 10.01, 7.22], "N54": [7.0, 10.42, 5.79], "N58": [7.84, 1.52, 7.76], "Si91": [7.9, 2.1, 6.18], "Si92": [7.13, 9.09, 4.72], "Si99": [8.11, 5.13, 5.19], "Ru112": [6.31, 11.01, 7.2]}}, {"charge": "0", "unpaired_electrons": 2, "carriers": "on or beside the defect", "lowest_of_the_charges_tried_at_fermi_levels": "above 1.03 eV and below 1.76 eV", "formation_energy_in_r2scan_ev": 5.05, "bonds_of_the_added_Ru": "N at 1.89, N at 1.96, N at 1.99, N at 2.01 Å", "atoms_with_most_spin": [{"atom": "Ru112", "spin": 1.26}, {"atom": "N54", "spin": 0.27, "from_the_added_atom_angstrom": 1.9, "bonds": "Si at 1.69, Ru at 1.89, Si at 1.92 Å"}, {"atom": "N58", "spin": 0.16, "from_the_added_atom_angstrom": 2.0, "bonds": "Si at 1.63, Si at 1.69, Ru at 2.01 Å"}], "other_minima": [{"uncorrected_energy_over_this_in_hse06_ev": 0.4, "unpaired_electrons": 0}, {"uncorrected_energy_over_this_in_hse06_ev": 0.47, "unpaired_electrons": 4}], "unpaired_electrons_tried_in_either_method": [0, 2, 4], "starts": {"HSE06": 4, "r²SCAN": 18}, "largest_force_ev_per_angstrom": 0.026, "relaxed_positions_of_atoms_that_moved_over_0.15_angstrom": {"N44": [8.41, 3.38, 5.44], "N47": [4.57, 9.95, 7.25], "N54": [7.17, 10.76, 5.72], "N58": [7.93, 1.48, 7.66], "N64": [9.42, 1.33, 5.3], "Si91": [7.89, 1.73, 5.98], "Ru112": [6.28, 10.95, 7.38]}}, {"charge": "−1", "unpaired_electrons": 1, "carriers": "on or beside the defect", "lowest_of_the_charges_tried_at_fermi_levels": "above 1.76 eV and below 2.67 eV", "formation_energy_in_r2scan_ev": 6.37, "correction_included_in_hse06_ev": -0.05, "bonds_of_the_added_Ru": "N at 1.94, N at 1.98, N at 2.05, N at 2.17, N at 2.58 Å", "atoms_with_most_spin": [{"atom": "Ru112", "spin": 0.74}], "other_minima": [{"uncorrected_energy_over_this_in_hse06_ev": 0.04, "unpaired_electrons": 3}, {"uncorrected_energy_over_this_in_hse06_ev": 0.17, "unpaired_electrons": 1}], "unpaired_electrons_tried_in_either_method": [1, 3, 5], "starts": {"HSE06": 3, "r²SCAN": 20}, "largest_force_ev_per_angstrom": 0.035, "relaxed_positions_of_atoms_that_moved_over_0.15_angstrom": {"N1": [6.34, 2.21, 5.66], "N4": [9.17, 1.22, 1.87], "N8": [1.96, 9.36, 7.82], "N16": [5.02, 2.29, 8.09], "N19": [9.71, 2.4, 10.1], "N30": [10.75, 2.92, 3.27], "N31": [6.92, 5.41, 3.78], "N44": [8.63, 3.6, 4.45], "N45": [6.25, 7.24, 9.91], "N47": [4.63, 9.68, 7.37], "N51": [7.26, 1.87, 3.13], "N53": [7.68, 5.57, 6.58], "N57": [9.67, 5.84, 4.87], "N58": [8.04, 1.55, 7.7], "N64": [9.34, 1.42, 5.3], "Si80": [8.45, 1.5, 9.26], "Si82": [3.39, 9.91, 8.59], "Si83": [10.04, 1.11, 0.38], "Si91": [7.83, 1.37, 6.09], "Si95": [10.06, 2.92, 4.94], "Si99": [8.13, 5.11, 4.99], "Si102": [8.72, 2.81, 2.82], "Si110": [5.6, 8.31, 8.65], "Ru112": [6.17, 11.03, 7.56]}}, {"charge": "−2", "unpaired_electrons": 2, "carriers": "on or beside the defect", "lowest_of_the_charges_tried_at_fermi_levels": "above 2.67 eV", "formation_energy_in_r2scan_ev": 8.45, "correction_included_in_hse06_ev": 0.33, "bonds_of_the_added_Ru": "N at 2.00, N at 2.09, N at 2.19, N at 2.29, N at 2.40 Å", "atoms_with_most_spin": [{"atom": "Ru112", "spin": 1.58}, {"atom": "N38", "spin": 0.12, "from_the_added_atom_angstrom": 2.0, "bonds": "Si at 1.67, Si at 1.72, Ru at 2.00 Å"}, {"atom": "N54", "spin": 0.12, "from_the_added_atom_angstrom": 2.3, "bonds": "Si at 1.62, Si at 1.65, Ru at 2.29 Å"}], "other_minima": [{"uncorrected_energy_over_this_in_hse06_ev": 0.16, "unpaired_electrons": 2}, {"uncorrected_energy_over_this_in_hse06_ev": 0.16, "unpaired_electrons": 0}], "unpaired_electrons_tried_in_either_method": [0, 2, 4], "starts": {"HSE06": 3, "r²SCAN": 25}, "largest_force_ev_per_angstrom": 0.021, "relaxed_positions_of_atoms_that_moved_over_0.15_angstrom": {"N1": [6.36, 2.28, 5.63], "N4": [9.18, 1.22, 1.88], "N8": [1.96, 9.36, 7.83], "N16": [5.03, 2.27, 8.07], "N30": [10.76, 2.91, 3.27], "N31": [6.91, 5.41, 3.78], "N44": [8.65, 3.62, 4.42], "N45": [6.24, 7.21, 9.91], "N47": [4.63, 9.66, 7.38], "N51": [7.26, 1.87, 3.11], "N53": [7.67, 5.56, 6.57], "N57": [9.67, 5.85, 4.88], "N58": [7.99, 1.62, 7.72], "N64": [9.33, 1.43, 5.36], "Si82": [3.42, 9.92, 8.58], "Si91": [7.78, 1.33, 6.12], "Si95": [10.06, 2.91, 4.95], "Si99": [8.13, 5.11, 4.99], "Si102": [8.73, 2.81, 2.81], "Si110": [5.61, 8.33, 8.64], "Ru112": [6.06, 11.14, 7.75]}}]}